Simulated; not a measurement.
{"formula": "AgInTeS", "space_group": "Cc", "property": "surface energy and band edges", "of": {"face": "(0 1 0)", "termination": "Ag, with InTeS at 0.36 Å beneath it as cut"}, "method": {"name": "r²SCAN+rVV10 on a slab, with HSE06 for the band edges that are marked so", "program": "dft", "known_error": "In our tests on ten faces, ionisation energies were on average 0.4 eV off in HSE06 and 0.8 in r²SCAN, and up to 1.1 and 1.7 too low (MgO), and seven faces' affinities 0.3 and 0.4 eV off on average, and up to 0.9 and 1.2; the surface energy is untested."}, "notes": ["The cut breaks 3.8 Ag–S (2.52 Å) and 3.8 In–Te (2.78 Å) bonds per nm², for the two new faces together.", "The slab is bare and stoichiometric. A learned potential (PET-OMat) chose its cut and starting positions, from which r²SCAN+rVV10 relaxed it, with its middle held. A reconstruction may have been missed.", "The values leave out spin–orbit coupling.", "The remaining notes are on the crystal's structure and ground state.", "r²SCAN+rVV10 puts Cu's and Ag's filled d levels too high, so such a compound's gap is typically 0.6 to 1.1 eV too narrow, and can close."], "caution": "Some of these results are doubtful; see the notes after them.", "values": {"surface_energy_J_per_m2": 0.44, "ionisation_energy_eV": 5.48, "electron_affinity_eV": 4.83, "ionisation_energy_hse06_eV": 5.79, "electron_affinity_hse06_eV": 4.64, "gap_at_face_eV": 0.65, "tensile_surface_stress_averaged_over_directions_N_per_m": 0.4, "outer_atoms_move_out_from_slab_middle_A": {"Ag": -0.9}}, "structure": {"cell": {"a": 8.691, "b": 8.729, "c": 7.32, "beta": 124.99}, "sites": [["Ag", "4a", 0, 0.1568, 0], ["In", "4a", 0.0345, 0.3861, 0.5001], ["Te", "4a", 0.1433, 0.1172, 0.7469], ["S", "4a", 0.1464, 0.3856, 0.2531]], "relaxed_in": "r²SCAN+rVV10", "starting_structure": "a calculated one from the Open Quantum Materials Database", "slab": {"atoms": 40, "thickness_A": 21.8, "surface_cell": {"a": 7.32, "b": 7.49, "gamma": 108.2}}}, "ground_state": {"method": "r²SCAN+rVV10", "program": "dft", "energy_above_hull_meV_per_atom": 34, "magnetic_order": "none"}, "notes_on_the_results": {"notes": ["Relaxing moves Ag atoms by up to 1.1 Å, so the values are of a face that has rearranged, and may no longer end as it was cut.", "Another cut of this face gives 0.47 J/m²."]}, "run_times": {"this_property": ["The learned potential PET-OMat, first guess at the structure, which DFT may not use (8 atoms): 8 s on 4 vCPUs (AMD EPYC).", "The learned potential PET-OMat, screening and relaxations of candidate slabs, 3 runs (at most 128 atoms): from 30 s (1 face) to 7.3 min (13 faces) on 16 vCPUs, summing to 8.5 min.", "r²SCAN+rVV10 single point, 13 runs (cell with vacuum): from 19 s (24 atoms, 9 k-points) to 57 s (40 atoms, 16 k-points) on 16 vCPUs (AMD EPYC), summing to 8.4 min.", "r²SCAN+rVV10 single point, 5 runs: from 21 s (8 atoms, 128 k-points) to 54 s (24 atoms, 9 k-points, cell with vacuum) on 4 vCPUs (AMD EPYC), summing to 3.3 min.", "r²SCAN+rVV10 relaxation in a fixed cell, 8 runs (cell with vacuum): from 39 s (24 atoms, 12 k-points, 5 steps) to 75 s (40 atoms, 12 k-points, 6 steps) on 16 vCPUs (AMD EPYC), summing to 7.5 min.", "r²SCAN+rVV10 single point with band energies, 4 runs (bands at 20 k-points, cell with vacuum): from 51 s (32 atoms, 20 k-points) to 2.0 min (40 atoms, 16 k-points) on 16 vCPUs (AMD EPYC), summing to 5.7 min.", "r²SCAN+rVV10 single point with band energies, 2 runs (8 atoms, bands at 1 k-point): 14 s (75 k-points) and 15 s (80 k-points) on 4 vCPUs (AMD EPYC).", "HSE06 single point with band energies (8 atoms, 75 k-points, bands at 1 k-point): 43 s on 16 vCPUs (AMD EPYC).", "HSE06 single point, 4 runs (24 atoms, 9 k-points, cell with vacuum): 8.4 to 13 min each on 16 vCPUs (AMD EPYC), summing to 47 min.", "Together these used 21 vCPU-hours.", "These runs were for 5 cuts of its faces together."]}}